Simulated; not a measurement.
{"formula": "Re3Se4Cl", "space_group": "P-1", "property": "Bader charges", "method": {"name": "r²SCAN+rVV10, with Bader's analysis of the density", "program": "our DFT code", "known_error": "In our tests on over 100 crystals, our DFT code's and VASP's mean charges of an element differed by 0.01 e in the median, and by about 0.3 e at most, in perchlorates, where our DFT code's match a calculation with all the electrons."}, "notes": ["Sites are numbered by element in the order of the structure's list, and are given only where an element's atoms differ by 0.05 e or more.", "A Bader charge is not an oxidation state: in a salt it's usually smaller, and in an alloy it also counts how the atoms share the space.", "Our own script averages the atoms' charges, and gives any maximum of the density on a bond between two like atoms of a non-metal or metalloid to those atoms.", "The values leave out spin–orbit coupling.", "The remaining notes are on the crystal's structure and ground state.", "The gap in r²SCAN+rVV10 is typically 20 to 30% too narrow, by our tests."], "structure": {"cell": {"a": 6.611, "b": 6.654, "c": 8.84, "alpha": 76.84, "beta": 70.09, "gamma": 86.27}, "sites": [["Re", "2i", 0.1071, 0.2464, 0.4635], ["Re", "2i", 0.1588, 0.6277, 0.2831], ["Re", "2i", 0.2249, 0.538, 0.5695], ["Se", "2i", 0.0423, 0.3377, 0.1904], ["Se", "2i", 0.1699, 0.1732, 0.7367], ["Se", "2i", 0.2851, 0.8993, 0.393], ["Se", "2i", 0.4764, 0.4066, 0.3109], ["Cl", "2i", 0.3586, 0.7896, 0.0114]], "relaxed_in": "r²SCAN+rVV10", "starting_structure": "a calculated one from the Materials Project"}, "values": {"mean_charges_e": {"Re": 0.76, "Se": -0.43, "Cl": -0.56}, "charges_of_unlike_sites_e": {"Re1": 0.69, "Re2": 0.91, "Re3": 0.69, "Se1": -0.38, "Se2": -0.39, "Se3": -0.5, "Se4": -0.46}, "mean_basin_volumes_Å3": {"Re": 14.1, "Se": 26.6, "Cl": 29.2}}, "ground_state": {"method": "r²SCAN+rVV10", "program": "our DFT code", "energy_above_hull_meV_per_atom": 0, "magnetic_order": "none"}, "run_times": {"this_property": ["Our DFT code, r²SCAN+rVV10 single point with Bader charges (16 atoms, 120 k-points): 33 s on 16 vCPUs (AMD EPYC)."]}}